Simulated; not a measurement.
{"step": "cyclo[CH(O)CHCHCHCH]* → cyclo[CCHCH(O)CHCH]* + H*", "face": "Ir(211)", "about": "Part of a network of reactions for the thermal atomic layer deposition of Ir on itself. The slab was cut from the crystal at rev-vdW-DF2's lattice (a = 3.859 Å), and is 8.5 Å thick, with its lowest 50% of atoms held. It has (111) terraces three atoms wide, between (100) steps. In rev-vdW-DF2's tests of this slab with Cl, CO and an adatom, a finer k-mesh than the energies' moved an energy of adsorption by up to 0.008 eV (0.4%), a wider cell (where the site was the same) by 0.009 eV (0.5%), and more held layers by 0.02 eV (1.2%), where the percentages are of those energies' mean size.", "method": "Plane-wave PAW DFT in our DFT code. rev-vdW-DF2 made the structures and vibrations, from starts that learned potentials proposed, and r²SCAN+rVV10, optB88-vdW and RPBE are single points on those structures. optB88-vdW is close kin to rev-vdW-DF2, so their agreement shows little, and RPBE has no dispersion, so it binds large fragments too weakly. A star marks what is adsorbed. Each fragment is alone in its cell on a clean face, where a film that grows is crowded and rough. Energies are electronic, with no zero-point energy unless they say so. The slab is Ir72, with its lowest 36 atoms held, in a cell of 1.09 nm² by 25 Å, with a dipole correction. Its k-mesh is 2×2 shifted for structures and 3×3 shifted for energies, which are extrapolated from a Gaussian smearing of 0.2 eV. Each energy had a search for lower electronic states. rev-vdW-DF2's also tested for a magnet, and the other methods have spin only where it found one. Wavenumbers are with the slab held still, so by the reduced mass the stretch of a bond to one of its atoms is too low, by up to about half where that atom is much the lighter. Reactants and products are each at their lowest found, and apart, from runs that aren't among those timed here. Atoms count as bonded within 1.22 times the sum of their covalent radii plus 0.1 Å, and hollows of different stacking aren't told apart.", "search": "The learned potential PET-MAD began 18 scans and 40 guesses with the bonds half made, and refined the lowest, which it also tried at 24 other places. Another learned potential climbed from 32 copies of the lowest tops. DFT tried 1 of the lowest paths, and a lower one may exist. Moves between sites and conformers are taken to be faster than the step. One calculator jumped between all these structures, which is the likely cause of any warning on its trajectory's energy.", "known_errors": ["Against 15 barriers of small molecules on Ru, Rh, Ir and NiAl, derived from measurements (three are those of functionals that match molecular beams, one of them RPBE), the mean absolute error was 0.41 eV (46% of the mean size) in rev-vdW-DF2, 0.50 (55%) in r²SCAN+rVV10, 0.35 (39%) in optB88-vdW and 0.16 (18%) in RPBE. On average rev-vdW-DF2 put the 7 from the gas 0.56 eV (77%) too low, the 5 splittings on the surface 0.29 eV (31%) too low and the 3 recombinations 0.28 eV (22%) too high. In rev-vdW-DF2, 29 differences between them of over 0.2 eV (0.87 on average) were 58% off, and 86% had the right sign. So rev-vdW-DF2 missed our pass mark (0.2 eV and 25%, with differences under 50% off and 85% right in sign). RPBE met it. Trends between faces are barely tested. No measured case had a halogen, a precursor or a large ligand, or was on Mo or a silicide.", "A random 162 steps were searched again on PET-MAD alone, about three times as hard and from another seed. In rev-vdW-DF2 its top was over 0.1 eV lower (about 14% of a typical barrier) in 24, and that much higher in 11. Only 10 of the lower ones were converged saddles that lead to the products, and those were at most 0.5 eV lower.", "As a test of the program alone, VASP made r²SCAN+rVV10 single points on the same structures for 1099 steps of smaller fragments without spin. Its barriers differed from our DFT code's by a mean 0.004 eV (0.6% of their mean size), and by at most 0.03."], "outcome": "The top is a saddle that was converged on DFT's forces, with a negative curvature along its mode. DFT relaxations from its two sides gave the structures before and after it. Those could stop at 0.05 eV/Å, so either may be a shelf and no true minimum.", "top_above_the_reactants_eV": {"rev-vdW-DF2": 0.97, "r²SCAN+rVV10": 1.02, "optB88-vdW": 1.06, "RPBE": 1.08, "range": "0.11 eV, 11% of their mean size (0.09 eV without RPBE)"}, "reaction_energy_eV": {"rev-vdW-DF2": 0.39, "r²SCAN+rVV10": 0.39, "optB88-vdW": 0.47, "RPBE": 0.5, "range": "0.11 eV, 25% of their mean size (0.08 eV without RPBE)", "signs": "agree"}, "rates": {"about": "By transition-state theory, at kT/h over the highest in free energy of the top and the two sides, with no tunnelling, diffusion or count of equivalent paths. Where two fragments meet, a constant is per site, and is to be multiplied by both coverages. The adsorbate's atoms vibrate harmonically on a rigid slab, with imaginary modes and those under 50 cm⁻¹ raised to that, which understates the entropy of what is loosely bound.", "°C": [200, 300, 400], "forward": {"rev-vdW-DF2_zero_point_change_to_the_top_eV": -0.19, "rev-vdW-DF2_prefactor_over_the_top_at_300_°C_per_s": "5.8e+12", "log10_rate_constant_per_s": {"rev-vdW-DF2": [4.4, 5.9, 7.0], "r²SCAN+rVV10": [3.9, 5.5, 6.7], "optB88-vdW": [3.5, 5.2, 6.4], "RPBE": [3.2, 4.9, 6.2], "range": [1.2, 1.0, 0.8], "range_without_RPBE": [0.9, 0.7, 0.6]}}, "backward": {"rev-vdW-DF2_zero_point_change_to_the_top_eV": -0.02, "rev-vdW-DF2_prefactor_over_the_top_at_300_°C_per_s": "9.6e+12", "log10_rate_constant_per_s": {"rev-vdW-DF2": [6.9, 8.0, 8.8], "r²SCAN+rVV10": [6.4, 7.6, 8.5], "optB88-vdW": [6.9, 8.0, 8.8], "RPBE": [7.0, 8.1, 8.8], "range": [0.6, 0.5, 0.3], "range_without_RPBE": [0.5, 0.4, 0.3]}}}, "in_rev-vdW-DF2": {"apart": {"cyclo[CH(O)CHCHCHCH]*": "O to 1 Ir; C to 1 Ir (×4)", "H*": "H to 2 Ir", "cyclo[CCHCH(O)CHCH]*": "O to 1 Ir; C to 1 Ir (×3); C to 2 Ir"}, "along_the_path": {"before": {"eV_against_the_top_on_the_structures_mesh": -0.59, "parting_C8–H9_Å": 1.1, "bonded": "O to 1 Ir; C to 1 Ir (×4)"}, "top": {"eV_against_the_top_on_the_structures_mesh": 0.0, "parting_C8–H9_Å": 1.59, "bonded": "O to 1 Ir; C to 1 Ir (×3); C to 2 Ir; H to 1 Ir"}, "after": {"eV_against_the_top_on_the_structures_mesh": -0.59, "parting_C8–H9_Å": 3.09, "bonded": "O to 1 Ir; C to 1 Ir (×3); C to 2 Ir; H to 2 Ir"}}, "at_the_top": {"bonds_to_the_slab_Å": {"O1–Ir(s)": [1.96], "C4–Ir(s)": [2.18], "C6–Ir(s)": [2.11], "C8–Ir(s)": [2.14, 2.15], "H9–Ir(s)": [1.67], "C10–Ir(s)": [2.11]}, "own_bonds_Å": {"O1–C2": 1.42, "C2–C4": 1.56, "C4–C6": 1.52, "C6–C8": 1.5, "C2–C10": 1.54, "C8–C10": 1.45}, "bader_charge_e": -0.68, "bader_charges_e": {"O1": -0.91, "C2": 0.53, "C4": -0.11, "C6": -0.09, "C8": -0.21, "C10": -0.1}, "work_function_eV": {"clean": 5.53, "with_it": 5.01}, "d_band_centre_of_the_bonded_atoms_when_clean_eV": -2.05, "largest_move_of_a_slab_atom_Å": 0.2, "wavenumbers_cm-1": "889i 143 208 227 369 403 409 458 481 502 571 608 705 721 822 845 870 898 928 956 977 984 1117 1135 1191 1226 1258 1268 1871 2864 2986 3002 3074", "structure_Å": "O1 0.00 0.00 1.97; C2 0.63 -1.22 2.31; H3 0.39 -1.39 3.38; C4 0.20 -2.47 1.47; H5 -0.69 -2.98 1.86; C6 1.44 -3.34 1.34; H7 1.46 -4.31 1.86; C8 2.60 -2.41 1.51; H9 4.08 -2.88 1.84; C10 2.15 -1.16 2.07; H11 2.78 -0.45 2.62; Ir(s) 0.03 0.63 0.11; Ir(s) -0.28 -1.95 -0.59; Ir(s) 1.79 -3.67 -0.72; Ir(s) 4.22 -2.90 0.18; Ir(s) 2.24 -0.96 -0.03"}}, "run_times": ["a search for a fragment's poses with the learned potential PET-MAD (83 atoms): 981 s on 16 vCPUs (Intel Xeon).", "a search for a step's saddles with the learned potential PET-MAD (83 atoms): 690 s on 16 vCPUs (AMD EPYC).", "rev-vdW-DF2 search for a saddle and its ends in our DFT code, with the learned potential PET-MAD choosing the steps (83 atoms): 1,083 s on 16 vCPUs (Intel Xeon).", "rev-vdW-DF2 relaxation of a slab in our DFT code (72 atoms): 37 s on 16 vCPUs (AMD EPYC).", "rev-vdW-DF2 single point on a slab in our DFT code, with a search for lower electronic states, 3 runs (72 to 83 atoms): 23 to 331 s each on 16 vCPUs (AMD EPYC).", "r²SCAN+rVV10 single point on a slab in our DFT code, with a search for lower electronic states, 2 runs (72 to 83 atoms): 120 to 185 s each on 16 vCPUs (AMD EPYC).", "optB88-vdW single point on a slab in our DFT code, with a search for lower electronic states, 2 runs (72 to 83 atoms): 48 to 95 s each on 16 vCPUs (AMD EPYC, Intel Xeon).", "RPBE single point on a slab in our DFT code, with a search for lower electronic states, 2 runs (72 to 83 atoms): 37 to 89 s each on 16 vCPUs (AMD EPYC, Intel Xeon).", "searches for saddles and their ends with a learned potential, and not DFT (83 atoms): 24 s on one shared H100.", "rev-vdW-DF2 force constants of an adsorbate by finite differences in our DFT code, 2 runs (83 atoms): 483 to 602 s each on 16 vCPUs (AMD EPYC)."]}